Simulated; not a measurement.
{"formula": "Y2IrCu3Ga4", "space_group": "P-4m2", "property": "Bader charges", "method": {"name": "r²SCAN, with Bader's analysis of the density", "program": "our DFT code", "known_error": "In our tests on over 100 crystals, our DFT code's and VASP's mean charges of an element differed by 0.01 e in the median, and by about 0.3 e at most, in perchlorates, where our DFT code's match a calculation with all the electrons."}, "notes": ["Sites are numbered by element in the order of the structure's list, and are given only where an element's atoms differ by 0.05 e or more.", "A Bader charge is not an oxidation state: in a salt it's usually smaller, and in an alloy it also counts how the atoms share the space.", "Our own script averages the atoms' charges, and gives any maximum of the density on a bond between two like atoms of a non-metal or metalloid to those atoms.", "Electrons between the atoms, as in an electride, count as an atom's unless the density has a maximum there.", "The values leave out spin–orbit coupling."], "structure": {"cell": {"a": 4.055, "c": 10.294}, "sites": [["Y", "2g", 0, 0.5, 0.2529], ["Ir", "1a", 0, 0, 0], ["Cu", "1b", 0.5, 0.5, 0], ["Cu", "2g", 0, 0.5, 0.6335], ["Ga", "1c", 0.5, 0.5, 0.5], ["Ga", "1d", 0, 0, 0.5], ["Ga", "2g", 0, 0.5, 0.8639]], "relaxed_in": "r²SCAN", "starting_structure": "a calculated one from the Alexandria database"}, "values": {"mean_charges_e": {"Y": 1.75, "Ir": -1.31, "Cu": -0.57, "Ga": -0.12}, "charges_of_unlike_sites_e": {"Cu1": -0.16, "Cu2": -0.78, "Ga1": -0.15, "Ga2": -0.18, "Ga3": -0.07}, "mean_basin_volumes_Å3": {"Y": 15.7, "Ir": 23.5, "Cu": 16.1, "Ga": 16.5}}, "ground_state": {"method": "r²SCAN", "program": "our DFT code", "energy_above_hull_meV_per_atom": 30, "magnetic_order": "none"}, "run_times": {"this_property": ["Our DFT code, r²SCAN single point with Bader charges (10 atoms, 576 k-points): 55 s on 4 vCPUs (AMD EPYC)."]}}